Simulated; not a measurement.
{"formula": "Sr7W4O19", "space_group": "C2/m", "property": "infrared spectrum", "method": {"name": "r²SCAN, from the harmonic vibrations at Γ and the Born charges", "program": "dft", "known_error": "In our tests of r²SCAN on 200 measured infrared and Raman lines of 41 crystals, half of the frequencies were within 1.6% and nine in ten within 7%, soft ones worst, but no intensity was compared with a measurement."}, "notes": ["By symmetry, the optical modes are 25Ag + 17Bg, seen in Raman spectra alone; and 18Au + 27Bu, seen in infrared spectra alone.", "Only a few kinds of bond are examined in naming a mode's motion, so it may also stretch others.", "The lines are at their harmonic, transverse frequencies, and a negative one is imaginary. Stability away from Γ wasn't calculated. Intensities are areas, averaged over directions and for a mole of the formula as it's written. A relative one has the largest as 100, and is null where symmetry forbids the line. Brackets give the direction of the field that is absorbed. Only the main shares of the kinetic energy are given.", "The values leave out spin–orbit coupling.", "The remaining notes are on the crystal's structure and ground state.", "In a wide-gap oxide of Ti, V, Nb, Ta, Mo or W, the gap in r²SCAN is typically 0 to 15% below the measured edge of absorption, by our tests."], "caution": "Some of these results are doubtful; see the notes after them.", "values": {"infrared_active_lines": 45, "strongest_line_cm-1": null, "as_calculated_for_the_unstable_structure": {"strongest_line_cm-1": 634, "its_intensity_km_per_mol": 3937, "total_intensity_km_per_mol": 31460, "highest_polar_longitudinal_frequency_cm-1": 888, "lines": [{"frequency_cm-1": -37, "symmetry": "Au (∥ b)", "relative_intensity": 7, "raman_active": false, "kinetic_energy": "O 83%, Sr 16%"}, {"frequency_cm-1": 35, "symmetry": "Bg", "relative_intensity": null, "raman_active": true, "kinetic_energy": "O 89%"}, {"frequency_cm-1": 74, "symmetry": "Au (∥ b)", "relative_intensity": 12, "raman_active": false, "kinetic_energy": "Sr 86%"}, {"frequency_cm-1": 75, "symmetry": "Bg", "relative_intensity": null, "raman_active": true, "kinetic_energy": "W 62%, Sr 27%"}, {"frequency_cm-1": 75, "symmetry": "Au (∥ b)", "relative_intensity": 20, "raman_active": false, "kinetic_energy": "O 80%, Sr 20%"}, {"frequency_cm-1": 81, "symmetry": "Ag", "relative_intensity": null, "raman_active": true, "kinetic_energy": "W 57%, O 24%, Sr 19%"}, {"frequency_cm-1": 86, "symmetry": "Ag", "relative_intensity": null, "raman_active": true, "kinetic_energy": "Sr 84%"}, {"frequency_cm-1": 89, "symmetry": "Bu (⊥ b)", "relative_intensity": 1, "raman_active": false, "kinetic_energy": "Sr 91%"}, {"frequency_cm-1": 94, "symmetry": "Bg", "relative_intensity": null, "raman_active": true, "kinetic_energy": "Sr 72%"}, {"frequency_cm-1": 96, "symmetry": "Bu (⊥ b)", "relative_intensity": 9, "raman_active": false, "kinetic_energy": "Sr 67%, O 17%, W 16%"}, {"frequency_cm-1": 103, "symmetry": "Au (∥ b)", "relative_intensity": 0, "raman_active": false, "kinetic_energy": "Sr 62%, W 22%, O 16%"}, {"frequency_cm-1": 103, "symmetry": "Bg", "relative_intensity": null, "raman_active": true, "kinetic_energy": "O 49%, Sr 48%"}, {"frequency_cm-1": 104, "symmetry": "Bu (⊥ b)", "relative_intensity": 16, "raman_active": false, "kinetic_energy": "Sr 70%, W 15%"}, {"frequency_cm-1": 107, "symmetry": "Ag", "relative_intensity": null, "raman_active": true, "kinetic_energy": "Sr 64%, W 31%"}, {"frequency_cm-1": 110, "symmetry": "Bu (⊥ b)", "relative_intensity": 7, "raman_active": false, "kinetic_energy": "Sr 88%"}, {"frequency_cm-1": 111, "symmetry": "Ag", "relative_intensity": null, "raman_active": true, "kinetic_energy": "Sr 78%, W 15%"}, {"frequency_cm-1": 113, "symmetry": "Bg", "relative_intensity": null, "raman_active": true, "kinetic_energy": "O 61%, Sr 26%"}, {"frequency_cm-1": 114, "symmetry": "Bu (⊥ b)", "relative_intensity": 7, "raman_active": false, "kinetic_energy": "Sr 64%, W 26%"}, {"frequency_cm-1": 115, "symmetry": "Ag", "relative_intensity": null, "raman_active": true, "kinetic_energy": "Sr 85%"}, {"frequency_cm-1": 123, "symmetry": "Au (∥ b)", "relative_intensity": 55, "raman_active": false, "kinetic_energy": "O 58%, Sr 38%"}, {"frequency_cm-1": 125, "symmetry": "Ag", "relative_intensity": null, "raman_active": true, "kinetic_energy": "Sr 59%, W 26%"}, {"frequency_cm-1": 128, "symmetry": "Bu (⊥ b)", "relative_intensity": 6, "raman_active": false, "kinetic_energy": "O 47%, Sr 43%"}, {"frequency_cm-1": 133, "symmetry": "Bg", "relative_intensity": null, "raman_active": true, "kinetic_energy": "Sr 68%, O 31%"}, {"frequency_cm-1": 139, "symmetry": "Au (∥ b)", "relative_intensity": 0, "raman_active": false, "kinetic_energy": "Sr 68%, O 28%"}, {"frequency_cm-1": 143, "symmetry": "Bu (⊥ b)", "relative_intensity": 8, "raman_active": false, "kinetic_energy": "Sr 67%, W 26%"}, {"frequency_cm-1": 147, "symmetry": "Bu (⊥ b)", "relative_intensity": 15, "raman_active": false, "kinetic_energy": "Sr 61%, W 26%"}, {"frequency_cm-1": 147, "symmetry": "Ag", "relative_intensity": null, "raman_active": true, "kinetic_energy": "W 47%, Sr 37%, O 16%"}, {"frequency_cm-1": 156, "symmetry": "Bu (⊥ b)", "relative_intensity": 10, "raman_active": false, "kinetic_energy": "O 42%, Sr 34%, W 24%"}, {"frequency_cm-1": 156, "symmetry": "Au (∥ b)", "relative_intensity": 26, "raman_active": false, "kinetic_energy": "O 43%, Sr 30%, W 26%"}, {"frequency_cm-1": 166, "symmetry": "Bu (⊥ b)", "relative_intensity": 11, "raman_active": false, "kinetic_energy": "Sr 82%"}, {"frequency_cm-1": 169, "symmetry": "Au (∥ b)", "relative_intensity": 30, "raman_active": false, "kinetic_energy": "W 39%, O 36%, Sr 26%"}, {"frequency_cm-1": 173, "symmetry": "Ag", "relative_intensity": null, "raman_active": true, "kinetic_energy": "Sr 94%"}, {"frequency_cm-1": 173, "symmetry": "Bg", "relative_intensity": null, "raman_active": true, "kinetic_energy": "O 65%, W 30%"}, {"frequency_cm-1": 180, "symmetry": "Ag", "relative_intensity": null, "raman_active": true, "kinetic_energy": "W 37%, Sr 33%, O 30%"}, {"frequency_cm-1": 195, "symmetry": "Bu (⊥ b)", "relative_intensity": 2, "raman_active": false, "kinetic_energy": "W 50%, Sr 28%, O 22%"}, {"frequency_cm-1": 196, "symmetry": "Bg", "relative_intensity": null, "raman_active": true, "kinetic_energy": "O 60%, Sr 22%, W 18%"}, {"frequency_cm-1": 199, "symmetry": "Au (∥ b)", "relative_intensity": 5, "raman_active": false, "kinetic_energy": "O 80%, W 16%"}, {"frequency_cm-1": 199, "symmetry": "Ag", "relative_intensity": null, "raman_active": true, "kinetic_energy": "W 52%, Sr 27%, O 21%"}, {"frequency_cm-1": 212, "symmetry": "Bg", "relative_intensity": null, "raman_active": true, "kinetic_energy": "O 64%, W 21%"}, {"frequency_cm-1": 241, "symmetry": "Au (∥ b)", "relative_intensity": 17, "raman_active": false, "kinetic_energy": "O 95%"}, {"frequency_cm-1": 244, "symmetry": "Ag", "relative_intensity": null, "raman_active": true, "kinetic_energy": "O 60%, W 32%"}, {"frequency_cm-1": 252, "symmetry": "Au (∥ b)", "relative_intensity": 4, "raman_active": false, "kinetic_energy": "O 93%"}, {"frequency_cm-1": 255, "symmetry": "Bg", "relative_intensity": null, "raman_active": true, "kinetic_energy": "O 96%"}, {"frequency_cm-1": 264, "symmetry": "Bu (⊥ b)", "relative_intensity": 82, "raman_active": false, "kinetic_energy": "O 73%, W 18%"}, {"frequency_cm-1": 272, "symmetry": "Bu (⊥ b)", "relative_intensity": 12, "raman_active": false, "kinetic_energy": "O 77%, W 17%"}, {"frequency_cm-1": 292, "symmetry": "Ag", "relative_intensity": null, "raman_active": true, "kinetic_energy": "O 88%"}, {"frequency_cm-1": 297, "symmetry": "Au (∥ b)", "relative_intensity": 0, "raman_active": false, "kinetic_energy": "O 97%"}, {"frequency_cm-1": 302, "symmetry": "Bu (⊥ b)", "relative_intensity": 14, "raman_active": false, "kinetic_energy": "O 90%"}, {"frequency_cm-1": 303, "symmetry": "Bg", "relative_intensity": null, "raman_active": true, "kinetic_energy": "O 88%"}, {"frequency_cm-1": 308, "symmetry": "Ag", "relative_intensity": null, "raman_active": true, "kinetic_energy": "O 93%"}, {"frequency_cm-1": 315, "symmetry": "Bg", "relative_intensity": null, "raman_active": true, "kinetic_energy": "O 97%"}, {"frequency_cm-1": 321, "symmetry": "Ag", "relative_intensity": null, "raman_active": true, "kinetic_energy": "O 79%, W 18%"}, {"frequency_cm-1": 325, "symmetry": "Bu (⊥ b)", "relative_intensity": 27, "raman_active": false, "kinetic_energy": "O 85%"}, {"frequency_cm-1": 339, "symmetry": "Au (∥ b)", "relative_intensity": 1, "raman_active": false, "kinetic_energy": "O 88%"}, {"frequency_cm-1": 346, "symmetry": "Bu (⊥ b)", "relative_intensity": 28, "raman_active": false, "kinetic_energy": "O 87%"}, {"frequency_cm-1": 354, "symmetry": "Bg", "relative_intensity": null, "raman_active": true, "kinetic_energy": "O 90%"}, {"frequency_cm-1": 379, "symmetry": "Au (∥ b)", "relative_intensity": 0, "raman_active": false, "kinetic_energy": "O 89%"}, {"frequency_cm-1": 382, "symmetry": "Ag", "relative_intensity": null, "raman_active": true, "kinetic_energy": "O 95%"}, {"frequency_cm-1": 403, "symmetry": "Ag", "relative_intensity": null, "raman_active": true, "kinetic_energy": "O 91%"}, {"frequency_cm-1": 424, "symmetry": "Bu (⊥ b)", "relative_intensity": 6, "raman_active": false, "kinetic_energy": "O 95%"}, {"frequency_cm-1": 430, "symmetry": "Bg", "relative_intensity": null, "raman_active": true, "kinetic_energy": "O 100%"}, {"frequency_cm-1": 437, "symmetry": "Bu (⊥ b)", "relative_intensity": 4, "raman_active": false, "kinetic_energy": "O 92%"}, {"frequency_cm-1": 441, "symmetry": "Ag", "relative_intensity": null, "raman_active": true, "kinetic_energy": "O 95%"}, {"frequency_cm-1": 455, "symmetry": "Ag", "relative_intensity": null, "raman_active": true, "kinetic_energy": "O 97%"}, {"frequency_cm-1": 457, "symmetry": "Bu (⊥ b)", "relative_intensity": 1, "raman_active": false, "kinetic_energy": "O 97%"}, {"frequency_cm-1": 458, "symmetry": "Au (∥ b)", "relative_intensity": 1, "raman_active": false, "kinetic_energy": "O 100%"}, {"frequency_cm-1": 469, "symmetry": "Bu (⊥ b)", "relative_intensity": 3, "raman_active": false, "kinetic_energy": "O 99%"}, {"frequency_cm-1": 471, "symmetry": "Ag", "relative_intensity": null, "raman_active": true, "kinetic_energy": "O 98%"}, {"frequency_cm-1": 571, "symmetry": "Bu (⊥ b)", "relative_intensity": 46, "raman_active": false, "kinetic_energy": "O 96%", "motion": "stretches W–O"}, {"frequency_cm-1": 586, "symmetry": "Bg", "relative_intensity": null, "raman_active": true, "kinetic_energy": "O 100%", "motion": "stretches W–O"}, {"frequency_cm-1": 592, "symmetry": "Au (∥ b)", "relative_intensity": 61, "raman_active": false, "kinetic_energy": "O 100%", "motion": "stretches W–O"}, {"frequency_cm-1": 592, "symmetry": "Ag", "relative_intensity": null, "raman_active": true, "kinetic_energy": "O 96%", "motion": "stretches W–O"}, {"frequency_cm-1": 605, "symmetry": "Bu (⊥ b)", "relative_intensity": 10, "raman_active": false, "kinetic_energy": "O 96%", "motion": "stretches W–O"}, {"frequency_cm-1": 613, "symmetry": "Ag", "relative_intensity": null, "raman_active": true, "kinetic_energy": "O 95%", "motion": "stretches W–O"}, {"frequency_cm-1": 634, "symmetry": "Bu (⊥ b)", "relative_intensity": 100, "raman_active": false, "kinetic_energy": "O 96%", "motion": "stretches W–O"}, {"frequency_cm-1": 685, "symmetry": "Au (∥ b)", "relative_intensity": 7, "raman_active": false, "kinetic_energy": "O 93%", "motion": "stretches W–O"}, {"frequency_cm-1": 689, "symmetry": "Bg", "relative_intensity": null, "raman_active": true, "kinetic_energy": "O 93%", "motion": "stretches W–O"}, {"frequency_cm-1": 699, "symmetry": "Au (∥ b)", "relative_intensity": 49, "raman_active": false, "kinetic_energy": "O 94%", "motion": "stretches W–O"}, {"frequency_cm-1": 699, "symmetry": "Bu (⊥ b)", "relative_intensity": 67, "raman_active": false, "kinetic_energy": "O 94%", "motion": "stretches W–O"}, {"frequency_cm-1": 704, "symmetry": "Ag", "relative_intensity": null, "raman_active": true, "kinetic_energy": "O 94%", "motion": "stretches W–O"}, {"frequency_cm-1": 707, "symmetry": "Bg", "relative_intensity": null, "raman_active": true, "kinetic_energy": "O 93%", "motion": "stretches W–O"}, {"frequency_cm-1": 730, "symmetry": "Bu (⊥ b)", "relative_intensity": 9, "raman_active": false, "kinetic_energy": "O 94%", "motion": "stretches W–O"}, {"frequency_cm-1": 796, "symmetry": "Ag", "relative_intensity": null, "raman_active": true, "kinetic_energy": "O 91%", "motion": "stretches W–O"}, {"frequency_cm-1": 843, "symmetry": "Ag", "relative_intensity": null, "raman_active": true, "kinetic_energy": "O 98%", "motion": "stretches W–O"}, {"frequency_cm-1": 852, "symmetry": "Bu (⊥ b)", "relative_intensity": 0, "raman_active": false, "kinetic_energy": "O 98%", "motion": "stretches W–O"}, {"frequency_cm-1": 873, "symmetry": "Ag", "relative_intensity": null, "raman_active": true, "kinetic_energy": "O 100%", "motion": "stretches W–O"}, {"frequency_cm-1": 887, "symmetry": "Bu (⊥ b)", "relative_intensity": 0, "raman_active": false, "kinetic_energy": "O 100%", "motion": "stretches W–O"}]}}, "structure": {"cell": {"a": 13.728, "b": 5.597, "c": 10.442, "beta": 98.17}, "sites": [["Sr", "2a", 0, 0, 0], ["Sr", "4i", 0.0829, 0, 0.6615], ["Sr", "4i", 0.2924, 0, 0.9125], ["Sr", "4i", 0.3604, 0, 0.5474], ["W", "4i", 0.1748, 0, 0.2825], ["W", "4i", 0.4638, 0, 0.1808], ["O", "2b", 0, 0.5, 0], ["O", "4i", 0.1007, 0, 0.4277], ["O", "4i", 0.1949, 0, 0.1118], ["O", "4i", 0.4535, 0, 0.3559], ["O", "8j", 0.0713, 0.2598, 0.2149], ["O", "8j", 0.1219, 0.2549, 0.8706], ["O", "8j", 0.2426, 0.2582, 0.6539]], "relaxed_in": "r²SCAN", "starting_structure": "a calculated one from the Materials Project"}, "ground_state": {"method": "r²SCAN", "program": "dft", "energy_above_hull_meV_per_atom": 4, "magnetic_order": "none"}, "notes_on_the_results": {"notes": ["The second strongest line, at 264 cm⁻¹, is 82% as strong as the strongest, so a small error could make them change places. No line or strength counts as a value, since the structure is unstable.", "The Born charges, as means over directions and each element's atoms, are 2.69 for Sr, 6.88 for W and −2.44 for O. A line's dipole needn't follow from the mean Born charges, since their principal values run from 1.61 to 3.36 for Sr and from −5.39 to −1.35 for O.", "An imaginary frequency means that in r²SCAN the crystal would distort along that vibration. Moving the atoms along the vibration at 37i cm⁻¹ would lower the space group to C2."]}, "run_times": {"this_property": ["r²SCAN DFPT Γ-point phonons, permittivity and Born charges with their ground state (30 atoms, 30 k-points, further k-points of its own for the field's response): 1.7 min on 16 vCPUs (AMD EPYC)."]}}